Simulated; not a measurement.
{"formula": "CaMn3Cl8", "space_group": "R-3m", "property": "refractive index and optical absorption", "method": {"name": "r²SCAN+U+rVV10 by independent particles, moved to HSE06's gap, without excitons, local fields, phonons or spin–orbit coupling", "program": "dft", "known_error": "We have no test on magnets, and in our tests on 54 other crystals with direct gaps over 1.2 eV, it missed the refractive index measured below the gap by 3% on average."}, "notes": ["In a magnet one shift for all transitions is crude, and those within an ion's own shell, which colour many such crystals, are missing. Local fields would lower the index and the absorption most for light polarised perpendicular to its layers. In our tests on four layered semiconductors, that index less the one within the layers was 0.2 to 0.6 too high, so a large birefringence may be half the real one, and a small one many times too small or of the wrong sign.", "The onsets share the error of HSE06's gap. We have no test on such salts of divalent manganese, and in our tests on ten ionic halides without moments, to which it gave 4 to 6 eV, HSE06 was 1.1 to 2.6 eV narrower than the measured band gap.", "The remaining notes are on the crystal's structure and ground state.", "In our tests on five chlorides and bromides, the gap in r²SCAN with a U was up to 1.5 eV too narrow.", "r²SCAN+U+rVV10 can choose the wrong magnetic order, or give one to a crystal that really has none."], "caution": "The crystal's structure or ground state is in some doubt; see the notes after the results.", "values": {"refractive_index_at_long_wavelengths": 1.78, "electronic_permittivity": 3.17, "refractive_index_at_589_nm": 1.81, "refractive_index_at_589_nm_by_polarisation": {"across c": 1.82, "along c": 1.78}, "birefringence_at_long_wavelengths": 0.044, "birefringence_at_589_nm": 0.047, "abbe_number": 42, "onset_of_direct_absorption_at_1_per_μm_eV": 5.94, "onset_above_band_gap_eV": 1.02, "onset_of_direct_absorption_at_10_per_μm_eV": 6.55, "direct_absorption_at_589_nm_per_μm": 0, "efficiency_of_an_ideal_solar_cell_0.5_μm_thick_by_direct_absorption_percent": 0.0}, "structure": {"cell": {"a": 7.57, "c": 17.396}, "sites": [["Ca", "3a", 0, 0, 0], ["Mn", "9e", 0.5, 0, 0], ["Cl", "6c", 0, 0, 0.2538], ["Cl", "18h", 0.1576, 0.8424, 0.5862]], "relaxed_in": "r²SCAN+U+rVV10 (U = 1.7 eV on Mn)", "starting_structure": "a calculated one from the Alexandria database"}, "ground_state": {"method": "r²SCAN+U+rVV10", "program": "dft", "energy_above_hull_meV_per_atom": 20, "magnetic_order": "antiferromagnetic", "kind_of_order_is_decided_in_this_method": false}, "notes_on_the_results": {"notes": ["Every transition is moved up by 0.78 eV, which makes the least direct gap 4.92 eV, as in HSE06. That is also its band gap.", "The transition across r²SCAN+U+rVV10's least direct gap is forbidden or nearly so: its Kane energy 2|p|²/m is under 0.01 eV. The first transition at that point whose mean Kane energy is 1 eV or more lies 1.55 eV higher.", "Direct absorption that is under 1 per μm, but can still matter in a thick piece, begins at the least direct gap of 4.92 eV.", "Some polarisation reaches 1 per μm at 5.72 eV, and at 5.97 eV all of them do, a spread of 0.25 eV. By axis, it is first reached at 5.97 eV across c and 5.72 eV along c. In between, the strongest absorption falls back to 0.88 per μm, at 5.76 eV.", "Up to 12 eV, the mean ε₂, smoothed by 0.1 eV, has peaks of 3.3 at 7.4 eV, 4.4 at 8.7 eV and 4.5 at 10.8 eV.", "The remaining notes are on the crystal's structure and ground state.", "The crystal's relaxation began in space group C2/m with 12 atoms in the primitive cell, and ended within 0.03 Å of the higher symmetry of space group R-3m.", "The magnetic order is undecided, since the lowest states are too close to rank with confidence.", "The gap depends on the order: in r²SCAN+U+rVV10 and on the same k-points, another state, with a net moment of 15.0 μB per formula unit, has a gap that is 0.19 eV narrower."]}, "run_times": {"this_property": ["HSE06 single point with band energies (24 atoms, 16 k-points, bands at 2 k-points, spin-polarised): 43 s on 16 vCPUs (AMD EPYC).", "r²SCAN+U+rVV10 single point with independent-particle optics, 2 runs (24 atoms, 72 k-points, spin-polarised): 69 s (1 k-point for the optics, 94 empty bands) and 39 min (146 empty bands, k·p interpolation between the k-points) on 16 vCPUs.", "Together these used 11 vCPU-hours."]}}